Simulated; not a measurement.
{"formula": "InS", "space_group": "Pnnm", "property": "relaxed structure and formation energy", "method": {"name": "r²SCAN", "program": "dft", "known_error": "On compounds other than oxides and halides in our tests, it missed measured formation enthalpies by 0.06 eV per atom and volumes by 1.6% on average. Its competing phases and elements may have used one too. Put on one zero, their energies agreed within 0.13 meV per atom in nine of ten, but about one magnetic run in fifty ended in another state."}, "notes": ["The hull is built from a list of measured and predicted phases of these elements, in the same method. Most of those were relaxed by a learned potential and then loosely by DFT, which in a few left the potential's cell as it was.", "The formation energy is relative to tetragonal In and orthorhombic S₈.", "The gap in r²SCAN is typically 20 to 30% too narrow, by our tests."], "caution": "Some of these results are doubtful; see the notes after them.", "values": {"formation_energy_eV_per_atom": -0.702, "energy_above_hull_meV_per_atom": 0, "cohesive_energy_eV_per_atom": 3.38, "band_gap_eV": 1.79, "gap_is_direct": false, "least_direct_gap_eV": 2.11, "density_g_per_cm3": 4.91, "volume_Å3_per_atom": 24.84, "magnetic_order": "none", "dimensions_of_bonding": 3, "is_polar": false, "nearest_neighbours_Å": {"In–S": 2.53}, "neighbours": {"In": "3 S (1 at 2.53 and 2 at 2.56 Å) and 1 In at 2.80 Å [InS₃, with angles of 93 and 102°]", "S": "3 In (1 at 2.53 and 2 at 2.56 Å)"}, "lowest_mixture_of_other_formulas": [{"formula": "In6S7", "space_group": "P2_1/m", "share_of_atoms": 0.65, "formation_energy_eV_per_atom": -0.707, "structure_is_from": "the Materials Project"}, {"formula": "In4S3", "space_group": "Pnnm", "share_of_atoms": 0.35, "formation_energy_eV_per_atom": -0.588, "structure_is_by_analogy": true}], "energy_above_that_mixture_meV_per_atom": -37}, "measured": ["Measured at an unlisted temperature: a = 4.443 Å, b = 10.642 Å and c = 3.940 Å (Naturwissenschaften 41, 448, 1954; COD 1540925). The relaxed volume is 6.7% larger. In the measured cell, the relaxed fractional coordinates put every atom within 0.20 Å of its measured place.", "The measured enthalpy of formation is −0.7 eV per atom, at 298 K, taken here to be of the form with space group Pnnm (quoted by Stevanović et al., Physical Review B, 2012).", "The measured band gap is 1.9 eV, an indirect gap, at room temperature, by optical measurements, on a single crystal, taken here to be of the form with space group Pnnm (quoted by Kushwaha et al., arXiv:1309.7485, 2013).", "The measured least direct gap is 2.58 eV, at 10 K, by electroreflectance, on a single crystal (quoted by Kushwaha et al., arXiv:1309.7485, 2013).", "A measured enthalpy of formation is usually for about 298 K, and from the elements in their standard states. It includes zero-point motion and the heat that the compound and its elements take up from 0 K, which a calculated formation energy leaves out.", "A measured gap includes the effects of vibrations and of spin–orbit coupling, which usually narrow it, and an optical one is lower again by the exciton's binding. Where the gap is indirect, a value that isn't said to be direct or indirect may be the lowest direct gap.", "Measured: band gap 2.07 eV (orthorhombic, 4.2 K).", "Measured: band gap 1.9 eV (single crystal, 300 K, optical measurements).", "Measured: band gap 1.9 eV (orthorhombic).", "Measured: density 5.18 g/cm³.", "Measured: formation enthalpy -138.1 kJ/mol, or -0.7157 eV/atom (298.15 K).", "Measured: formation enthalpy -33 kcal/mol (298 K).", "Measured: formation enthalpy -33.6 kcal/mol (298 K, combustion calorimetry).", "Measured: smallest direct gap 2.58 eV (orthorhombic, single crystal, 10 K, optical absorption).", "Measured: volume 23.29 Å³/atom (diffraction)."], "structure": {"cell": {"a": 4.703, "b": 10.658, "c": 3.964}, "sites": [["In", "4g", 0.124, 0.1194, 0], ["S", "4g", 0.0417, 0.6552, 0]], "relaxed_in": "r²SCAN", "before_relaxation": {"source": "a measured one from the Crystallography Open Database", "space_group": "Pnnm", "cell": {"a": 4.443, "b": 10.642, "c": 3.94}, "sites": [["In", "4g", 0.125, 0.121, 0], ["S", "4g", 0.005, 0.645, 0]]}}, "notes_on_the_results": {"notes": ["DFT reaches this structure both by itself and after a learned potential has taken the relaxation's first steps. No distortion of lower symmetry was looked for, except any that an order of spins or orbitals brings, so the crystal may be unstable against one.", "Its volume ends 7% larger than in the measured structure from which it began, which is beyond the usual error.", "Through its 3 S, In shares corners with 6 In (In–S–In 102 to 109°).", "Another structure of this formula, one built by analogy with a form of InSe, in space group P6_3/mmc, lies 5 meV per atom below the crystal, which counts as a tie, and its volume is about 11% larger.", "The relaxed crystal is itself among the listed phases, one from the Materials Project, and the Materials Project or the COD lists a sample in its space group.", "No moments survive from a start with parallel spins.", "The band gap is indirect, from a point near k = (0.34, 0, 0) to a point near k = (0, 0.29, 0). The least direct gap lies at a point near k = (0, 0.27, 0). Here k is in the reciprocal axes of the conventional cell."]}, "run_times": {"relaxation_and_ground_state": ["r²SCAN single point, 3 runs (8 atoms): from 7 s (192 k-points) to 9 s (60 k-points, spin-polarised) on 4 vCPUs (AMD EPYC), summing to 25 s.", "r²SCAN relaxation, 2 runs (8 atoms, 7 steps): 8 s (32 k-points) and 9 s (48 k-points) on 4 vCPUs (AMD EPYC).", "r²SCAN single point with band energies, 3 runs (8 atoms, 48 k-points): from 5 s (bands at 7 k-points) to 12 s (bands at 86 k-points) on 4 vCPUs (AMD EPYC), summing to 23 s.", "Together these used 4.3 vCPU-minutes."]}}